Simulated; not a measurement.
{"formula": "Ta3W", "space_group": "Immm", "property": "electric field gradients and quadrupole couplings", "method": {"name": "r²SCAN", "program": "dft", "known_error": "In our tests on 74 crystals, 83 quadrupole couplings of various elements lay typically 10% from the measured ones, and within 25% four times in five, though small ones can be far off."}, "notes": ["The gradients are for atoms at rest. Vzz is the tensor's principal value of largest size. A coupling is the size of eQVzz/h, for the isotope's tabulated quadrupole moment Q (Stone, IAEA, INDC(NDS)-0833, 2021). A site's number counts its element's sites in the structure's order.", "Spin–orbit coupling is left out, which can move the gradients at and beside Ta and W. In our tests it moved some heavy elements' by next to nothing, and Bi's in Bi₂Se₃ by over half.", "We haven't compared a gradient at W with measurement, so the known error doesn't cover it."], "caution": "Some of these results are doubtful; see the notes after them.", "structure": {"cell": {"a": 3.258, "b": 4.622, "c": 9.263}, "sites": [["Ta", "2a", 0, 0, 0], ["Ta", "4j", 0.5, 0, 0.2593], ["W", "2c", 0.5, 0.5, 0]], "relaxed_in": "r²SCAN", "starting_structure": "a calculated one from the Alexandria database"}, "values": {"sites": {"Ta1": {"Vzz_1e21_V_per_m2": -10.4, "asymmetry": 0.24, "Vzz_axis": "along b", "isotope": "181Ta", "quadrupole_coupling_size_MHz": 798, "highest_NQR_line_MHz": 170}, "Ta2": {"Vzz_1e21_V_per_m2": 4.49, "asymmetry": 0.59, "Vzz_axis": "along b", "isotope": "181Ta", "quadrupole_coupling_size_MHz": 344, "highest_NQR_line_MHz": 71.0}, "W": {"Vzz_1e21_V_per_m2": -4.27, "asymmetry": 0.11}}}, "ground_state": {"method": "r²SCAN", "program": "dft", "energy_above_hull_meV_per_atom": 0, "magnetic_order": "none"}, "notes_on_the_results": {"notes": ["By Löwdin's projections, Ta1's d orbitals hold 4.05 electrons, and dxy + dx²−y² − (dxz + dyz)/2 − dz² is −0.02, with z along the axis of Vzz; Ta2's d orbitals hold 4.13 electrons, and dxy + dx²−y² − (dxz + dyz)/2 − dz² is −0.02, with z along the axis of Vzz. These counts move charge from anions to cations, so they compare only between sites with like neighbours, and to about 0.03 electron. A positive imbalance makes Vzz more positive, but uneven p orbitals, which aren't counted, often outweigh it.", "At W, a coarser mesh of k-points may change the gradient by up to a quarter, or by 0.04 × 10²¹ V/m² where it is small."]}, "run_times": {"this_property": ["r²SCAN single point with electric field gradients, 2 runs (4 atoms): 7 s (6,000 k-points) and 19 s (13,824 k-points) on 16 vCPUs (AMD EPYC).", "r²SCAN single point (4 atoms, 3,000 k-points): 23 s on 4 vCPUs (AMD EPYC).", "Together these used 8.5 vCPU-minutes."]}}